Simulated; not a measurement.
{"molecule": "SiClBr", "what": "The cross section and rate for the ionisation of bromochlorosilylene by electrons, with its polarisability, in the gas", "formula": "BrClSi", "about": "Each species is calculated as one molecule in vacuum, in its lowest form found. Molecules are chosen to fill series, and some have never been made.", "series": ["The ions of MClBr, in the gas", "The ions of SiBrX, in the gas", "The ions of SiClX, in the gas", "The ions of SiHₙClBr, in the gas", "The ions of SiFₙClBr, in the gas", "The ions of SiClₙBr, in the gas", "The ions of SiCl₂₋ₙBrₙ, in the gas", "The ions of SiClBrₙ, in the gas", "The ions of SiClBrIₙ, in the gas"], "method": {"structure": "The lowest form found of the neutral, a singlet, from starts that the learned potential OrbMol-v2 proposed. It was relaxed in ωB97X-D3(BJ), in PySCF.", "cross_section": "The binary-encounter-Bethe (BEB) model of Kim and Rudd (Phys. Rev. A 50, 3954), a formula with no fitted constant, on the binding and kinetic energies of Hartree–Fock orbitals from PySCF 2.15.1. Those are in def2-TZVP. The level with the largest share (94%) of the orbital that ωB97X-D3(BJ)'s ion lacks is moved to ωB97M-V's vertical ionisation energy, as is any that lies above that, and the others keep Hartree–Fock's energies, which are often too deep. The rates depend strongly on those levels, so they're rougher than the peak. It's the total over all the ions that a collision gives, but leaves out excitation followed by autoionisation. Orbitals of like energies are listed together. Atoms beyond Ne have that basis uncontracted, and SBKJC core potentials, after Huo and Kim (Chem. Phys. Lett. 319, 576). Ionisation from those cores is left out.", "on_G₀W₀'s_levels": "The same sum, on ωB97X-D3(BJ)'s orbitals in that basis, with their binding energies from PySCF's G₀W₀ (density-fitted, by analytic continuation), and with no level moved. Each estimates a band of the photoelectron spectrum, without spin–orbit coupling, though beyond about 20 eV a real band often breaks up into satellites. Levels that DFT puts deeper than 40 eV only keep DFT's energies, and are marked so. A level's make-up is Löwdin's, in the free atoms' orbitals.", "dipole_and_polarisability": "ωB97M-V without its VV10 term, in PySCF, with all electrons in x2c-TZVPPall and diffuse functions. The polarisability is the electronic part alone, from the dipole in small static fields."}, "checks_against_measurements": ["On 13 measured peak cross sections of main-group molecules (etchants, CO2 and halides of Si, Ga, Ge and Sn), BEB on Hartree–Fock's levels is off by a mean of 1.54 Å² (20.6%), and it misses the limits that were set beforehand (20% in values, 50% in their differences, and 85% of those with the right sign). Its mean signed error is -9.8%, and its largest is 3.71 Å². Its differences between related molecules are 38% off, and 10 of the 11 that are clearly not zero have the right sign. On those 13, BEB on G₀W₀'s levels is off by 22.7%, and misses the limits too. On 7 more (alcohols, oxides of nitrogen and C2H2), which are too few to judge, the two are off by 12.5% and 20.6%, or 16.1% and 19.5% with a rough value for SiMe4.", "The rates, and the cross sections away from the peak, aren't checked.", "On 240 measured photoelectron bands up to 20 eV, of 50 small closed-shell molecules with no metal (matched in order), G₀W₀ is off by a mean of 0.24 eV (1.6%) and at most 1.0 eV, which passes the limit of 3% that was set beforehand. On 58 measured first bands of closed shells, many with heavy atoms, G₀W₀ is off by a mean of 0.15 eV (1.3%) and at most 0.5 eV, which passes the limit of 3% that was set beforehand. Radicals' aren't checked.", "On 16 measured polarisabilities (of hydrides, halides, three metallocenes and OsO4), ωB97M-V is off by a mean of 0.31 Å³ (3.6%), which passes the limit of 6% that was set beforehand, as do its trends. Its mean signed error is -2.2%, and its largest is 0.93 Å³. Its differences between related molecules are 11% off, and 23 of the 23 that are clearly not zero have the right sign."], "vertical_ionisation_energy_eV": {"ωB97M-V": 9.84, "PBE0-D3(BJ)": 9.7, "r²SCAN-D4": 9.58, "B2GP-PLYP-D3(BJ)": 9.74, "CCSD(T)": 9.87}, "Hartree–Fock_orbitals_[binding_eV,kinetic_eV,electrons]": [[9.9, 16.2, 2, "moved to the ionisation energy"], [11.6, 20.1, 2], [11.9, 17.9, 2], [13.6, 20.0, 4], [14.4, 19.9, 2], [18.1, 15.2, 2], [28.4, 13.2, 2], [30.4, 13.6, 2]], "BEB_cross_section_Å²": {"10 eV": 0.0295, "12 eV": 0.486, "15 eV": 1.97, "20 eV": 4.66, "30 eV": 7.89, "50 eV": 10.1, "70 eV": 10.2, "100 eV": 9.55, "200 eV": 7.13, "500 eV": 3.98, "1000 eV": 2.36}, "its_peak": {"eV": 62, "Å²": 10.3}, "BEB_rate_coefficient_for_Maxwellian_electrons_m³_per_s": {"kT = 2 eV": {"value": 3.1e-16, "with_the_methods'_highest_and_lowest_ionisation_energies": [3.1e-16, 3.4e-16]}, "kT = 3 eV": {"value": 2.6e-15, "with_the_methods'_highest_and_lowest_ionisation_energies": [2.5e-15, 2.7e-15]}, "kT = 5 eV": {"value": 1.6e-14, "with_the_methods'_highest_and_lowest_ionisation_energies": [1.6e-14, 1.7e-14]}, "kT = 10 eV": {"value": 8e-14, "with_the_methods'_highest_and_lowest_ionisation_energies": [8e-14, 8.2e-14]}}, "on_G₀W₀'s_levels": {"G₀W₀_levels_[binding_eV,kinetic_eV,electrons,make-up]": [[9.9, 17.1, 2, "31% Si 3s, 27% Br 4p"], [11.1, 20.7, 2, "72% Br 4p, 25% Cl 3p"], [11.4, 18.5, 2, "82% Br 4p"], [12.9, 19.6, 4, "70% Cl 3p"], [13.7, 20.0, 2, "42% Cl 3p, 38% Br 4p"], [16.8, 14.8, 2, "39% Si 3s, 32% Cl 3p"], [24.3, 13.6, 2, "78% Br 4s"], [25.8, 13.3, 2, "73% Cl 3s"]], "BEB_cross_section_Å²": {"10 eV": 0.0165, "12 eV": 0.592, "15 eV": 2.36, "20 eV": 5.28, "30 eV": 8.78, "50 eV": 11.0, "70 eV": 11.1, "100 eV": 10.3, "200 eV": 7.66, "500 eV": 4.26, "1000 eV": 2.52}, "its_peak": {"eV": 60, "Å²": 11.2}, "BEB_rate_coefficient_for_Maxwellian_electrons_m³_per_s": {"kT = 2 eV": 3.6e-16, "kT = 3 eV": 2.9e-15, "kT = 5 eV": 1.9e-14, "kT = 10 eV": 9e-14}, "agreement": "Its first level, at 9.91 eV, is 1% above ωB97M-V's vertical ionisation energy without its spin–orbit shift. Its peak is 9% above that on Hartree–Fock's levels, and its rate at kT = 3 eV is 15% above theirs."}, "in_ωB97M-V": {"dipole_moment_D": 1.05, "mean_polarisability_Å³": 9.86}, "atoms_in_ωB97X-D3(BJ)_Å": "Si 0.000 0.000 0.000; Cl 1.187 0.276 -1.671; Br 1.304 -1.328 1.239", "run_times": ["ωB97X-D3(BJ) relaxations of a neutral species, with its vibrations, and its single points in four functionals and with spin–orbit coupling, and its ions at that structure, its Hartree–Fock orbitals and its dipole in small fields, in PySCF (3 atoms): 167 s on 4 vCPUs (AMD EPYC).", "ωB97X-D3(BJ) single points of a neutral and its cation, with the neutral's Hartree–Fock orbitals and G0W0 levels, in PySCF (3 atoms): 36 s on 4 vCPUs (AMD EPYC)."]}